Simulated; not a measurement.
{"formula": "Y3Sc4Se8", "space_group": "C2/m", "property": "plasma frequency and Fermi velocity", "method": {"name": "r²SCAN", "program": "The DFT code and BoltzTraP2 26.3.1", "known_error": "In our tests on 28 metals, its plasma frequencies missed the measured ones by 13% in the median and were mostly too high, most of all in the magnets Fe and FeSn, at 1.7 and 2.6 times the measured."}, "notes": ["The sums over the Fermi surface are at 300 K, without spin–orbit coupling. The plasma frequency is Drude's, unscreened. All electrons are taken to have one mean free path λ, which isn't calculated. Correlations that make electrons heavier are left out."], "caution": "Some of these results are doubtful; see the notes after them.", "values": {"plasma_frequency_eV": 3.89, "rms_fermi_velocity_1e5_m_per_s": 5.39, "resistivity_times_mean_free_path_1e-16_ohm_m2": 18.9, "lowest_plasma_frequency_eV": 3.83, "highest_plasma_frequency_eV": 3.94, "resistivity_times_mean_free_path_along_best_axis_1e-16_ohm_m2": 18.4, "resistivity_times_mean_free_path_along_worst_axis_1e-16_ohm_m2": 19.4}, "structure": {"cell": {"a": 11.184, "b": 11.177, "c": 7.879, "beta": 134.73}, "sites": [["Y", "2a", 0, 0, 0], ["Y", "4f", 0.25, 0.25, 0.5], ["Sc", "2b", 0, 0.5, 0], ["Sc", "2d", 0, 0.5, 0.5], ["Sc", "4e", 0.25, 0.25, 0], ["Se", "4g", 0, 0.255, 0], ["Se", "4h", 0, 0.2525, 0.5], ["Se", "4i", 0.2574, 0, 0.0049], ["Se", "4i", 0.2573, 0, 0.5099]], "relaxed_in": "r²SCAN", "starting_structure": "a calculated one from the Alexandria database"}, "ground_state": {"method": "r²SCAN", "program": "dft", "energy_above_hull_meV_per_atom": 28, "magnetic_order": "none"}, "notes_on_the_results": {"notes": ["The plasma frequency is 3.94 eV along c, 3.89 along b and 3.83 normal to the bc plane, with a root mean square of 3.89. On their own k-mesh, these sums have 0.46 states per eV and atom at the Fermi level.", "The resistivity times λ is 18.4 × 10⁻¹⁶ Ω m² at 16° from c, 19.0 along b and 19.4 at 16° from the normal to the bc plane, with a harmonic mean of 18.9.", "A check of the slopes at some points suggests that the interpolation makes the plasma frequency about 5% too low."]}, "run_times": {"this_property": ["r²SCAN single point with band energies, 19 runs (15 atoms, 5×5×5 k-mesh): from 10 s (bands at 68 k-points) to 2.2 min (bands at 1,447 k-points) on 16 vCPUs, summing to 21 min.", "BoltzTraP2, band interpolation and Boltzmann transport, 4 runs (15 atoms, 6 bands): from 4 s (68 irreducible k-points) to 9 s (1,234 irreducible k-points) on 4 vCPUs (Intel Xeon), summing to 23 s.", "BoltzTraP2, band interpolation and Boltzmann transport, 2 runs (15 atoms, 6 bands): 31 s (3,614 irreducible k-points) and 4.4 min (10,134 irreducible k-points) on 32 vCPUs (Intel Xeon).", "Together these used 8.2 vCPU-hours."]}}